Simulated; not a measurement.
{"formula": "C18H28CoF6O6", "space_group": "P-1", "property": "magnetic ground state among collinear orders", "method": {"name": "r²SCAN+rVV10", "program": "dft", "known_error": "On insulators without a U in our tests, it told rightly whether a magnet has a net moment or is an antiferromagnet in 124 of 135, missed measured ordered moments by 0.4 μB on average, and gave an order to 9 of 22 that really have none. Its competing phases and elements may have used any of our builds. Put on one zero, their energies agreed within 0.13 meV per atom in nine of ten, but about one magnetic run in fifty ended in another state."}, "notes": ["The moments are spins alone, and a site's is that within a sphere whose radius is about 0.4 of its atom's shortest bond.", "A label such as O1 counts that element's sites, in the structure's order.", "Without a U, the gap in r²SCAN+rVV10 of a compound with moments on an open d shell can be several times too narrow."], "caution": "Some of these results are doubtful; see the notes after them.", "values": {"magnetic_order": "ferromagnetic", "kind_of_order_is_decided_in_this_method": false, "net_moment_μB_per_formula_unit": 3.0, "magnetisation_T": 0.067, "site_moments_μB": {"Co": 2.57, "O1": 0.04, "O2": 0.04}, "list_of_orders": [{"order": "spins opposed in none of the Co–Co pairs at 5.32 Å, all at 8.56 Å and all at 11.81 Å", "energy_meV_per_magnetic_atom": 0.0}, {"order": "spins opposed in none of the Co–Co pairs at 5.32 Å, all at 8.56 Å and none at 11.81 Å", "energy_meV_per_magnetic_atom": 0.0}, {"order": "spins opposed in none of the Co–Co pairs at 5.32 Å, none at 8.56 Å and all at 11.81 Å", "energy_meV_per_magnetic_atom": 0.0}, {"order": "parallel spins", "energy_meV_per_magnetic_atom": 0}, {"order": "spins opposed in all of the Co–Co pairs at 5.32 Å, none at 8.56 Å and all at 11.81 Å", "energy_meV_per_magnetic_atom": 0.1}]}, "structure": {"cell": {"a": 5.316, "b": 8.56, "c": 11.805, "alpha": 78.79, "beta": 81.74, "gamma": 88.29}, "sites": [["Co", "1a", 0, 0, 0], ["H", "2i", 0.0578, 0.4356, 0.6697], ["H", "2i", 0.0341, 0.3104, 0.5685], ["H", "2i", 0.0881, 0.6443, 0.0465], ["H", "2i", 0.142, 0.9896, 0.6309], ["H", "2i", 0.2696, 0.4598, 0.5374], ["H", "2i", 0.2732, 0.6422, 0.9086], ["H", "2i", 0.3446, 0.9047, 0.39], ["H", "2i", 0.3649, 0.7225, 0.4887], ["H", "2i", 0.341, 0.7275, 0.23], ["H", "2i", 0.4036, 0.4057, 0.79], ["H", "2i", 0.3758, 0.557, 0.3392], ["H", "2i", 0.421, 0.6089, 0.0379], ["H", "2i", 0.4109, 0.1283, 0.5202], ["H", "2i", 0.4834, 0.8683, 0.9492], ["C", "2i", 0.0832, 0.1023, 0.2102], ["C", "2i", 0.0909, 0.0037, 0.7201], ["C", "2i", 0.1662, 0.3723, 0.607], ["C", "2i", 0.1859, 0.2319, 0.2639], ["C", "2i", 0.2023, 0.1315, 0.7567], ["C", "2i", 0.2719, 0.6741, 0.9939], ["C", "2i", 0.3575, 0.2569, 0.6655], ["C", "2i", 0.4766, 0.8164, 0.4281], ["C", "2i", 0.4787, 0.6503, 0.2745], ["O", "2i", 0.1715, 0.1513, 0.8605], ["O", "2i", 0.1783, 0.1103, 0.1037], ["O", "2i", 0.3073, 0.8414, 0.9828], ["F", "2i", 0.0751, 0.235, 0.3732], ["F", "2i", 0.1523, 0.3767, 0.1989], ["F", "2i", 0.4377, 0.2138, 0.2674]], "relaxed_in": "r²SCAN+rVV10", "starting_structure": "a measured one from the Crystallography Open Database"}, "ground_state": {"method": "r²SCAN+rVV10", "program": "dft", "energy_above_hull_meV_per_atom": 201}, "notes_on_the_results": {"notes": ["By their coarse meshes of k-points, the list's energies can be several meV off.", "The lowest orders that were compared lie within 1 meV per magnetic atom of each other, so in this method the crystal would order only below about 10 K, if at all, unless other pairs of spins couple more strongly.", "Its volume ends 5% smaller than in the measured structure from which it began. The calculation leaves out thermal and zero-point expansion.", "The magnetic order is undecided, since the lowest states are too close to rank with confidence. One of them has opposed spins and no net moment, and the values are for another.", "This is the lowest state found from nine collinear starts. The list's distances and energies, per Co, are from rougher runs with fewer k-points, on the structure relaxed from parallel spins. With the full k-points, and relaxed only where that promised a gain, the best other state lies within 0.1 meV per Co of it. The list leaves out further states, from +0.1 up.", "Other spin states of Co were relaxed from the one that is given, of a net 3 μB per Co, with any net moment held. They kept its symmetry, so another distortion could lower them. The state of 1 μB lies 160 meV per Co higher."]}}